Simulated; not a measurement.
{"series": "Knocking O off fluorinated bixbyite In₂O₃(111), with 3.4 bridging F per nm², from atom 117", "what_changes": "the kick's angle from the normal, at one azimuth", "about": "These values are gathered from the members' own records, and the series may have further members that aren't given here. A pair of members is compared in the methods that have both. The methods disagree on it if two put it in opposite orders, each by more than any stated margin, and it's otherwise too close to tell if one is within that margin. Signs are counted likewise. A percentage is null where the mean size is within the margin. Agreement between methods doesn't show that they're right.", "quantities": [{"quantity": "the least kick that takes it off, in eV", "methods_and_checks": ["Molecular dynamics in r²SCAN in VASP, on few k-points, with each threshold found to within 3%. Where surfaces are compared, each has one site, chosen for its few bonds to the host, and beside a foreign atom if any is. It needn't be the easiest site. A group's atoms all get the same velocity, and the threshold for a recoil of just one of them could be quite different. A sample was searched again in other functionals. Three thresholds in r²SCAN were checked against electron-beam damage. A threshold's largest part is the energy to free an atom, which was checked by 24 elements' cohesive energies, without zero-point or spin–orbit terms. In r²SCAN those are a mean of 0.36 eV (6%) off, and the differences between elements 0.51 eV (25%), of which 94% have the right sign. The three thresholds meet the marks that were set beforehand, and those differences miss theirs, of 20%. Neither check has a surface of this sort, so it's unchecked."], "members": [{"member": "0°", "r²SCAN": 6.78}, {"member": "25°", "r²SCAN": 7.51}, {"member": "50°", "note": "It probably has to squeeze past another atom.", "r²SCAN": 7.27}]}, {"quantity": "the frozen removal energy, in eV", "methods_and_checks": ["In VASP, on few k-points. The energy to take the kicked atoms far away with every atom frozen, theirs and the slab's, as single points on the r²SCAN structure. The slab and the free atoms are each neutral, and each the lowest that a few starting spins led to. The other methods start from r²SCAN's electronic states, and only rVV10 has long-range dispersion. Nothing relaxes, so it's more than a desorption energy. It can't be measured."], "members": [{"member": "0°", "r²SCAN": 6.26, "r²SCAN+rVV10": 6.33, "PBEsol": 6.35, "RPBE": 5.55, "HSE06": 6.05}, {"member": "25°", "r²SCAN": 6.26, "r²SCAN+rVV10": 6.33, "PBEsol": 6.35, "RPBE": 5.55, "HSE06": 6.05}, {"member": "50°", "r²SCAN": 6.26, "r²SCAN+rVV10": 6.33, "PBEsol": 6.35, "RPBE": 5.55, "HSE06": 6.05}], "agreement": {"margin": 0.1, "all methods": {"on_each_member's_sign": {"agree": 3, "disagree": 0}, "on_each_pair's_order": {"agree": 0, "disagree": 0, "too_close_to_tell": 3}}, "r²SCAN+rVV10 against r²SCAN": {"on_each_member's_sign": {"agree": 3, "disagree": 0}, "on_each_pair's_order": {"agree": 0, "disagree": 0, "too_close_to_tell": 3}, "mean_difference": 0.07, "mean_absolute_difference_as_percent_of_the_mean_size": 1.1, "mean_absolute_difference_in_changes_between_members_as_percent_of_their_mean_size": null}, "PBEsol against r²SCAN": {"on_each_member's_sign": {"agree": 3, "disagree": 0}, "on_each_pair's_order": {"agree": 0, "disagree": 0, "too_close_to_tell": 3}, "mean_difference": 0.09, "mean_absolute_difference_as_percent_of_the_mean_size": 1.4, "mean_absolute_difference_in_changes_between_members_as_percent_of_their_mean_size": null}, "RPBE against r²SCAN": {"on_each_member's_sign": {"agree": 3, "disagree": 0}, "on_each_pair's_order": {"agree": 0, "disagree": 0, "too_close_to_tell": 3}, "mean_difference": -0.71, "mean_absolute_difference_as_percent_of_the_mean_size": 11.3, "mean_absolute_difference_in_changes_between_members_as_percent_of_their_mean_size": null}, "HSE06 against r²SCAN": {"on_each_member's_sign": {"agree": 3, "disagree": 0}, "on_each_pair's_order": {"agree": 0, "disagree": 0, "too_close_to_tell": 3}, "mean_difference": -0.21, "mean_absolute_difference_as_percent_of_the_mean_size": 3.4, "mean_absolute_difference_in_changes_between_members_as_percent_of_their_mean_size": null}}}]}